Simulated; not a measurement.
{"formula": "La2MgPt3Zn4", "space_group": "P-4m2", "property": "relaxed structure and formation energy", "method": {"name": "r²SCAN", "program": "our DFT code", "known_error": "On alloys and other crystals with few anions or none in our tests, it missed measured formation enthalpies by 0.05 eV per atom and volumes by 1.5% on average. Its competing phases and elements may have used any of our builds. Put on one zero, their energies agreed within 0.13 meV per atom in nine of ten, but about one magnetic run in fifty ended in another state."}, "notes": ["A learned potential took the relaxation's first steps, and DFT finished it. No distortion of lower symmetry was looked for, except any that an order of spins or orbitals brings, so the crystal may be unstable against one.", "In our tests the cohesive energies of 22 transition metals missed by 0.4 eV per atom on average, and a compound carries its elements' errors in proportion.", "The states at the Fermi level are averaged over about 0.1 eV.", "A label such as Pt1 counts that element's sites, in the structure's order.", "The formation energy is relative to double hcp La, hcp Mg, fcc Pt and hcp Zn.", "Our list of phases has no other structure of this formula, so none was compared."], "structure": {"cell": {"a": 4.098, "c": 11.738}, "sites": [["La", "2g", 0, 0.5, 0.2643], ["Mg", "1a", 0, 0, 0], ["Pt", "1b", 0.5, 0.5, 0], ["Pt", "2g", 0, 0.5, 0.6377], ["Zn", "1c", 0.5, 0.5, 0.5], ["Zn", "1d", 0, 0, 0.5], ["Zn", "2g", 0, 0.5, 0.8592]], "relaxed_in": "r²SCAN", "before_relaxation": {"source": "a calculated one from the Alexandria database", "space_group": "P-4m2", "cell": {"a": 4.081, "c": 12.075}, "sites": [["La", "2g", 0, 0.5, 0.2658], ["Mg", "1a", 0, 0, 0], ["Pt", "1b", 0.5, 0.5, 0], ["Pt", "2g", 0, 0.5, 0.6416], ["Zn", "1c", 0.5, 0.5, 0.5], ["Zn", "1d", 0, 0, 0.5], ["Zn", "2g", 0, 0.5, 0.8585]]}}, "values": {"formation_energy_eV_per_atom": -0.775, "energy_above_hull_meV_per_atom": 54, "cohesive_energy_eV_per_atom": 4.03, "band_gap_eV": 0.0, "states_at_fermi_level_per_eV_per_atom": 0.51, "unenhanced_sommerfeld_coefficient_mJ_per_K2_per_mol_of_atoms": 1.19, "density_g_per_cm3": 9.68, "volume_Å3_per_atom": 19.72, "magnetic_order": "none", "formation_energy_with_spin_orbit_eV_per_atom": -0.759, "band_gap_with_spin_orbit_eV": 0.0, "states_at_fermi_level_with_spin_orbit_per_eV_per_atom": 0.52, "dimensions_of_bonding": 3, "is_polar": false, "nearest_neighbours_Å": {"Pt–Zn": 2.6, "Mg–Zn": 2.63, "La–Pt": 3.12}, "neighbours": {"La": "6 Pt (4 at 3.12 and 2 at 3.72 Å), 8 Zn (4 at 3.24 and 4 at 3.44 Å) and 2 Mg at 3.72 Å", "Mg": "4 Zn at 2.63 Å, 4 Pt at 2.90 Å and 4 La at 3.72 Å", "Pt1": "4 Zn at 2.63 Å, 4 Mg at 2.90 Å and 4 La at 3.72 Å", "Pt2": "5 Zn (1 at 2.60 and 4 at 2.61 Å) and 4 La at 3.12 Å", "Zn1 and Zn2": "4 Pt at 2.61 Å, 4 Zn at 2.90 Å and 4 La at 3.44 Å [distorted cuboctahedron]", "Zn3": "3 Pt (1 at 2.60 and 2 at 2.63 Å), 2 Mg at 2.63 Å and 4 La at 3.24 Å"}, "lowest_mixture_of_other_formulas": [{"formula": "LaMgPt2Zn2", "space_group": "P-3m1", "share_of_atoms": 0.6, "formation_energy_eV_per_atom": -0.862, "structure_is_from": "Alexandria"}, {"formula": "LaPtZn", "space_group": "Pnma", "share_of_atoms": 0.236, "formation_energy_eV_per_atom": -0.972, "structure_is_by_analogy": true}, {"formula": "La3Zn22", "space_group": "I4_1/amd", "share_of_atoms": 0.089, "formation_energy_eV_per_atom": -0.314, "structure_is_from": "the Materials Project"}, {"formula": "LaPt2Zn4", "space_group": "P4_2/mnm", "share_of_atoms": 0.075, "formation_energy_eV_per_atom": -0.74, "structure_is_from": "Alexandria"}], "energy_above_that_mixture_meV_per_atom": 54}, "notes_on_the_results": {"notes": ["The values with spin–orbit coupling rest on a further run, with no atom moved. All the others leave it out. In our tests on six compounds, our DFT code and VASP differed by 0.01 eV per atom on average in the coupling's effect on the formation energy. The coupling's change in the states at the Fermi level is only rough, above all near a band's edge, since its tetrahedra aren't corrected for the bands' curvature.", "The hull is built from a list of measured and predicted phases of these elements, in the same method. Most of those were relaxed by a learned potential and then loosely by DFT, which in a few left the potential's cell as it was. Where a further search of such a phase's structure and magnetic order ended lower and lowers the hull, that result counts.", "No lower state came from starting with parallel or opposed spins."]}, "run_times": {"relaxation_and_ground_state": ["The learned potential PET-MAD, first guess at the structure, which DFT may not use (10 atoms): 17 s on 4 vCPUs (AMD EPYC).", "Our DFT code, r²SCAN single point, 9 runs (10 atoms): from 13 s (243 k-points, light settings) to 37 s (243 k-points, spin-polarised, light settings) on 4 vCPUs (AMD EPYC), summing to 3.3 min.", "Our DFT code, r²SCAN single point, 4 runs (20 atoms, spin-polarised, light settings): from 16 s (98 k-points) to 29 s (108 k-points) on 16 vCPUs (AMD EPYC), summing to 83 s.", "Our DFT code, r²SCAN relaxation (10 atoms, 196 k-points, 4 steps): 24 s on 4 vCPUs (AMD EPYC).", "Our DFT code, r²SCAN single point with band energies (10 atoms, 256 k-points, bands at 115 k-points): 14 s on 16 vCPUs (AMD EPYC).", "Our DFT code, r²SCAN single point with density of states (10 atoms, 147 k-points, 1,176-point k-mesh for the density of states): 14 s on 16 vCPUs (AMD EPYC).", "Our DFT code, r²SCAN+SOC single point with density of states (10 atoms, 147 k-points, 1,176-point k-mesh for the density of states): 46 s on 16 vCPUs (AMD EPYC).", "Together these used 58 vCPU-minutes."]}}